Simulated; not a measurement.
{"formula": "CuPO4", "space_group": "P2_1/c", "property": "relaxed structure and formation energy", "method": {"name": "r²SCAN", "program": "dft", "known_error": "On oxides and halides in our tests, it missed measured formation enthalpies by 0.07 eV per atom and volumes by 1% on average. Its competing phases and elements may have used any of our builds. Put on one zero, their energies agreed within 0.13 meV per atom in nine of ten, but about one magnetic run in fifty ended in another state."}, "notes": ["A learned potential took the relaxation's first steps, and DFT finished it. No distortion of lower symmetry was looked for, except any that an order of spins or orbitals brings, so the crystal may be unstable against one.", "The hull is built from a list of measured and predicted phases of these elements, in the same method. Most of those were relaxed by a learned potential and then loosely by DFT, which in a few left the potential's cell as it was.", "In our tests the cohesive energies of 22 transition metals missed by 0.4 eV per atom on average, and a compound carries its elements' errors in proportion.", "A label such as Cu1 counts that element's sites, in the structure's order.", "The formation energy is relative to fcc Cu, black P (measured enthalpies usually start from red P or else from white P, which lies higher) and O₂ molecules.", "The relaxed crystal is itself among the listed phases, one from the Materials Project."], "caution": "Some of these results are doubtful; see the notes after them.", "values": {"formation_energy_eV_per_atom": -1.574, "energy_above_hull_meV_per_atom": 89, "cohesive_energy_eV_per_atom": 4.68, "band_gap_eV": 0.49, "gap_is_direct": false, "least_direct_gap_eV": 0.6, "density_g_per_cm3": 3.91, "volume_Å3_per_atom": 11.22, "magnetic_order": "none", "dimensions_of_bonding": 3, "is_polar": false, "nearest_neighbours_Å": {"P–O": 1.53, "Cu–O": 1.82}, "neighbours": {"Cu1": "4 O (2 at 1.82 and 2 at 1.85 Å) [CuO₄ square]", "Cu2": "6 O (4 at 1.83 and 2 at 2.42 Å)", "P": "4 O (2 at 1.53, 1 at 1.55 and 1 at 1.56 Å)", "O1": "1 P at 1.56 Å and 2 Cu at 1.85 and 2.42 Å", "O2, O3 and O4": "1 P at 1.53 to 1.55 Å and 1 Cu at 1.82 to 1.83 Å (P–O–Cu 129 to 139°)"}, "shortest_distances_of_other_pairs_Å": {"Cu–Cu": 3.44}, "lowest_mixture_of_other_formulas": [{"formula": "Cu2P2O7", "space_group": "C2/c", "share_of_atoms": 0.917, "formation_energy_eV_per_atom": -1.811, "structure_is_from": "the Materials Project"}, {"formula": "O2", "space_group": "C2/m", "share_of_atoms": 0.083, "formation_energy_eV_per_atom": -0.028, "structure_is_from": "the Materials Project"}], "energy_above_that_mixture_meV_per_atom": 89}, "structure": {"cell": {"a": 4.644, "b": 8.533, "c": 7.673, "beta": 117.66}, "sites": [["Cu", "2a", 0, 0, 0], ["Cu", "2d", 0.5, 0, 0.5], ["P", "4e", 0.1395, 0.1775, 0.6878], ["O", "4e", 0.1322, 0.1408, 0.2069], ["O", "4e", 0.1742, 0.6263, 0.9908], ["O", "4e", 0.2056, 0.1122, 0.889], ["O", "4e", 0.4451, 0.1377, 0.6651]], "relaxed_in": "r²SCAN", "before_relaxation": {"source": "a calculated one from the Materials Project", "space_group": "P2_1/c", "cell": {"a": 4.635, "b": 8.529, "c": 7.659, "beta": 117.97}, "sites": [["Cu", "2a", 0, 0, 0], ["Cu", "2d", 0.5, 0, 0.5], ["P", "4e", 0.1414, 0.1776, 0.6884], ["O", "4e", 0.1336, 0.1412, 0.2079], ["O", "4e", 0.1731, 0.6264, 0.9912], ["O", "4e", 0.2071, 0.1117, 0.8892], ["O", "4e", 0.4473, 0.138, 0.6664]]}}, "notes_on_the_results": {"notes": ["With a gap as narrow as this crystal's, r²SCAN can put the wrong valley lowest, as it does in Ge.", "Through its 4 O, Cu1 shares corners with 2 Cu (Cu–O–Cu 107°) and 4 P. Through its 6 O, Cu2 shares corners with 2 Cu (Cu–O–Cu 107°) and 6 P. Through its 4 O, P shares corners with 5 Cu.", "Another structure of this formula, one built by analogy with a form of AuPO₄, in space group C2/c, lies 15 meV per atom below the crystal. That structure has a formation energy of −1.589 eV per atom and 12.4 Å³ per atom, and is listed with 12 atoms in its primitive cell. On its own mesh of k-points, that structure's gap is 1.0 eV in r²SCAN (a full calculation, which looks between those k-points, may find it up to 1 eV narrower, or closed).", "No lower state came from starting with parallel or opposed spins.", "The band gap is indirect, from the zone-boundary point k = (0.5, 0, 0) to Γ. The least direct gap lies at a point near k = (0.37, 0, 0.18). Here k is in the reciprocal axes of the conventional cell.", "In r²SCAN, a gap as narrow as this crystal's is often half the real one, or less."]}, "run_times": {"relaxation_and_ground_state": ["The learned potential PET-MAD, first guess at the structure, which DFT may not use (24 atoms): 11 s on 4 vCPUs (Intel Xeon).", "r²SCAN single point, 4 runs (24 atoms): from 7 s (45 k-points, spin-polarised) to 13 s (192 k-points) on 16 vCPUs (AMD EPYC), summing to 38 s.", "r²SCAN single point (24 atoms, 48 k-points, light settings): 11 s on 4 vCPUs (AMD EPYC).", "r²SCAN relaxation (24 atoms, 84 k-points, 7 steps): 16 s on 16 vCPUs (AMD EPYC).", "r²SCAN single point with band energies, 3 runs (24 atoms, 84 k-points): from 8 s (bands at 20 k-points) to 14 s (bands at 161 k-points) on 16 vCPUs (AMD EPYC), summing to 35 s.", "Together these used 25 vCPU-minutes."]}}